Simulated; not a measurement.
{"formula": "CsTlPbF6", "space_group": "P312", "property": "relaxed structure and formation energy", "method": {"name": "r²SCAN", "program": "dft", "known_error": "On oxides and halides in our tests, it missed measured formation enthalpies by 0.07 eV per atom and volumes by 1% on average. Its competing phases and elements may have used any of our builds. Put on one zero, their energies agreed within 0.13 meV per atom in nine of ten, but about one magnetic run in fifty ended in another state."}, "notes": ["A learned potential took the relaxation's first steps, and DFT finished it. No distortion of lower symmetry was looked for, except any that an order of spins or orbitals brings, so the crystal may be unstable against one.", "The values with spin–orbit coupling rest on a further run, with no atom moved. All the others leave it out. In our tests on four compounds of Pb, formation energies lay 0.12 eV per atom below measured enthalpies on average without the coupling, and 0.03 below with it.", "The hull is built from a list of measured and predicted phases of these elements, in the same method. Most of those were relaxed by a learned potential and then loosely by DFT, which in a few left the potential's cell as it was.", "Without spin–orbit coupling, which lowers free atoms of Tl, Pb, Bi and Po, the cohesive energy is too high.", "The formation energy is relative to bcc Cs, hcp Tl, fcc Pb and F₂ molecules.", "Our list of phases has no other structure of this formula, so none was compared.", "The gap of a halide in r²SCAN is typically 25 to 35% too narrow, by our tests."], "values": {"formation_energy_eV_per_atom": -2.403, "energy_above_hull_meV_per_atom": 64, "cohesive_energy_eV_per_atom": 3.61, "band_gap_eV": 3.64, "gap_is_direct": false, "least_direct_gap_eV": 3.66, "density_g_per_cm3": 5.17, "volume_Å3_per_atom": 23.48, "magnetic_order": "none", "formation_energy_with_spin_orbit_eV_per_atom": -2.347, "band_gap_with_spin_orbit_eV": 3.57, "least_direct_gap_with_spin_orbit_eV": 3.59, "dimensions_of_bonding": 3, "is_polar": false, "nearest_neighbours_Å": {"Tl–F": 2.18, "Pb–F": 2.45, "Cs–F": 3.04}, "neighbours": {"Cs": "6 F at 3.04 Å [CsF₆ octahedron, angles 87 to 97°]", "Tl": "6 F at 2.18 Å [TlF₆ octahedron, angles 80 to 94°]", "Pb": "6 F at 2.45 Å", "F": "1 Tl at 2.18 Å, 1 Pb at 2.45 Å (Tl–F–Pb 105°) and 1 Cs at 3.04 Å"}, "shortest_distances_of_other_pairs_Å": {"Tl–Pb": 3.67}, "lowest_mixture_of_other_formulas": [{"formula": "TlPb2F7", "space_group": "P2_1/c", "share_of_atoms": 0.556, "formation_energy_eV_per_atom": -2.376, "structure_is_by_analogy": true}, {"formula": "Cs2TlF5", "space_group": "C2/m", "share_of_atoms": 0.444, "formation_energy_eV_per_atom": -2.58, "structure_is_by_analogy": true}], "energy_above_that_mixture_meV_per_atom": 64}, "structure": {"cell": {"a": 6.358, "c": 6.037}, "sites": [["Cs", "1a", 0, 0, 0], ["Tl", "1d", "1/3", "2/3", 0.5], ["Pb", "1f", "2/3", "1/3", 0.5], ["F", "6l", 0.0302, 0.396, 0.3034]], "relaxed_in": "r²SCAN", "before_relaxation": {"source": "a calculated one from the Alexandria database", "space_group": "P312", "cell": {"a": 6.458, "c": 5.944}, "sites": [["Cs", "1a", 0, 0, 0], ["Tl", "1d", "1/3", "2/3", 0.5], ["Pb", "1f", "2/3", "1/3", 0.5], ["F", "6l", 0.0284, 0.3959, 0.2993]]}}, "notes_on_the_results": {"notes": ["Through its 6 F, Tl shares edges with 3 Pb. Through its 6 F, Pb shares edges with 3 Tl. That count leaves out Cs.", "No moments survive from a start with parallel spins.", "The band gap is indirect, from a point near k = (0.33, 0.33, 0.29) to a point near k = (0.67, −0.33, 0.21). The least direct gap lies at a point near k = (0.67, −0.33, 0.21). Here k is in the reciprocal axes of the conventional cell."]}, "run_times": {"relaxation_and_ground_state": ["The learned potential PET-MAD, first guess at the structure, which DFT may not use (9 atoms): 22 s on 4 vCPUs (AMD EPYC).", "r²SCAN single point, 3 runs (9 atoms): from 8 s (36 k-points) to 15 s (6×6×6 k-mesh) on 4 vCPUs (Intel Xeon), summing to 34 s.", "r²SCAN relaxation (9 atoms, 4×4×4 k-mesh, 6 steps): 15 s on 4 vCPUs (Intel Xeon).", "r²SCAN single point with band energies, 3 runs (9 atoms, 4×4×4 k-mesh): from 13 s (bands at 33 k-points) to 20 s (bands at 64 k-points) on 4 vCPUs (Intel Xeon), summing to 47 s.", "r²SCAN+SOC single point with band energies (9 atoms, 36 k-points, bands at 11 k-points): 35 s on 4 vCPUs (Intel Xeon).", "Together these used 10 vCPU-minutes."]}}